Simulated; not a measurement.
{"formula": "Fr5Pt3N3", "space_group": "P-62m", "property": "optical response and colour of a metal", "method": {"name": "r²SCAN+rVV10", "program": "dft", "known_error": "In our tests on 21 metals, its reflectance near 633 nm missed the measured one by 4 percentage points in the median, but by 19 to 28 in copper, TiN and AuAl₂, and in an earlier test by 38 in VN."}, "notes": ["The spectrum is that of independent particles, without local fields or spin–orbit coupling. The free electrons' damping isn't calculated, but taken as 0.1 eV. The transitions between bands are smeared by 0.1 eV, and their lifetimes, which would smooth peaks and dips, are left out.", "The lowest plasmon is taken as the first energy at which ε₁ rises through zero with an ε₂ under 2, or under 5 if that zero is sharp. The strongest peak of energy loss can lie far higher.", "The remaining notes are on the crystal's structure and ground state.", "Nearly all the compounds of Fr from which the hull is built are copies of like elements' compounds, so a missing competing phase is likelier than usual."], "caution": "Some of these results are doubtful; see the notes after them.", "structure": {"cell": {"a": 10.167, "c": 3.762}, "sites": [["Fr", "2c", "1/3", "2/3", 0], ["Fr", "3f", 0.2609, 0, 0], ["Pt", "3g", 0.6328, 0, 0.5], ["N", "3f", 0.6323, 0, 0]], "relaxed_in": "r²SCAN+rVV10", "starting_structure": "a guess, made by putting other elements into another crystal's structure, with its cell estimated from like compounds, by learned potentials and a fit to DFT's volumes"}, "values": {"unscreened_plasma_energy_of_free_electrons_eV": 3.61, "least_unscreened_plasma_energy_over_polarisations_eV": 0.27, "polarisation_of_plasmon_and_onset": "along c", "lowest_plasmon_eV": 3.62, "interband_onset_eV": null, "width_of_clear_window_above_plasmon_eV": 0.0, "reflectance_percent": {"450 nm": 33, "550 nm": 35, "633 nm": 35, "650 nm": 35}, "permittivity_at_633_nm": {"ε1": 1.2, "ε2": 1.9}, "interband_ε2": {"0.5 eV": 0.0, "0.75 eV": 0.09, "1 eV": 2.4, "1.25 eV": 1.5, "1.5 eV": 1.8, "2 eV": 1.7, "3 eV": 0.85, "5 eV": 3.9}, "colour_CIELAB": {"L*": 65, "a*": 0, "b*": 2, "C*": 2}, "sunlight_absorbed_by_an_opaque_piece_percent": 64, "daylight_through_a_10_nm_film_percent": 69, "width_of_hyperbolic_range_eV": 2.78, "absorption_of_a_small_sphere_in_water_um2_per_um3": {"400 to 700 nm": 27, "700 to 1350 nm": 2.7}, "mean_interband_ε2_from_800_to_2500_nm": 1.2}, "ground_state": {"method": "r²SCAN+rVV10", "program": "dft", "energy_above_hull_meV_per_atom": 0, "magnetic_order": "none"}, "notes_on_the_results": {"notes": ["A reflectance is a flat surface's at normal incidence, and the colour is that of its mirror reflection in daylight. They and ε are means over polarisations. The film is free-standing, and the sunlight is AM1.5G. The sphere is far smaller than the wavelength, and a value for a range is a mean over photon energy.", "The crystal is so anisotropic that the film is calculated from the whole tensor of ε, and not from its mean. The film's value is the daylight that passes through flat grains which are much wider than the wavelength, averaged over all their orientations, for unpolarised light that falls face on. A single crystal 10 nm thick would pass 56 to 87%, depending on its orientation. A film whose grains are far smaller than its thickness would pass 65%, by Bruggeman's effective medium. We haven't tested either model of the grains against a measured film, and grains of a size between them can give a value outside both.", "The free electrons' plasma energy is 3.61 eV (0.3 across c and 6.2 along c). The plasmon is given for light polarised along c, where the crystal conducts best. With the transitions between bands, the lowest plasmon lies at 3.62 eV, where that polarisation's ε₁ rises through zero and ε₂, with the free electrons' part, is 1.3. By axis, the lowest plasmons are: none under 8 eV (a zero at 0.22 eV is too damped) across c and 3.62 eV along c.", "Up to 8 eV, the mean ε₂ of the transitions between bands has 5 peaks, of which the lowest in energy and the most prominent are 2.5 at 1.1 eV, 4.3 at 3.5 eV, 4.1 at 5.1 eV and 3.9 at 7.5 eV. For light polarised along c, the ε₂ of the transitions between bands is already over 1 at 0.3 eV, the lowest energy that is looked at, so no onset is given. But it falls under 1 higher up. Counting only energies below 5 eV, it stays there longest from 3.72 eV, and that stretch ends at 4.28 eV. It is over 1 at the plasmon, so no clear window, in which it would stay under 1, opens there.", "At 633 nm, by axis, ε is 5.6 + 0.59i across c and −7.7 + 4.6i along c. Depending on the polarisation, it reflects 17% across c and 72% along c, a contrast of 56 points by the unrounded values.", "Between 0.5 and 5 eV, a small sphere of it in water absorbs with its most prominent peak at 2.68 eV, where its cross-section for each volume is 49 μm² per μm³ and ε is −3.1 + 1.9i for the polarisation that absorbs most. The sphere's plasmon needs ε₁ near −3.5 and a small ε₂.", "From 0.3 eV, the lowest energy that is looked at, to 3.08 eV the crystal is hyperbolic: ε₁ is negative for one polarisation and positive for another, and in both larger in size than ε₂. The loss matters least at 0.76 eV, where ε is 5.0 + 0.06i across c and −58 + 9.0i along c. Its upper end is set by the negative ε₁, and just beyond it ε is −1.2 + 1.3i along c.", "Its free electrons move almost only along one direction. Such a metal often opens a gap by a Peierls distortion, which needs a larger cell or less symmetry than the relaxation allows."]}, "run_times": {"this_property": ["r²SCAN+rVV10 single point with independent-particle optics (11 atoms, 300 k-points, 106 empty bands, k·p interpolation between the k-points): 2.2 h on 16 vCPUs (Intel Xeon)."]}}